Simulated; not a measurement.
{"formula": "Ba2NbN3", "space_group": "C2/c", "property": "surface energy and band edges", "of": {"face": "(0 0 1)", "termination": "N, with Ba at 0.36 Å beneath it as cut"}, "method": {"name": "r²SCAN on a slab, with HSE06 for the band edges that are marked so", "program": "dft", "known_error": "In our tests on ten faces, ionisation energies were on average 0.4 eV off in HSE06 and 0.8 in r²SCAN, and up to 1.1 and 1.7 too low (MgO), and seven faces' affinities 0.3 and 0.4 eV off on average, and up to 0.9 and 1.2; the surface energy is untested."}, "notes": ["The band edges are the crystal's own, and leave out the face's states in the gap.", "The cut breaks 16.4 Ba–N (2.80 to 2.93 Å) bonds per nm², for the two new faces together.", "The slab is bare and stoichiometric. A learned potential (PET-OMat) chose its cut and starting positions, from which r²SCAN relaxed it, with its middle held. A reconstruction may have been missed.", "The remaining notes are on the crystal's structure and ground state.", "The gap in r²SCAN is typically 20 to 30% too narrow, by our tests."], "values": {"surface_energy_J_per_m2": 0.73, "ionisation_energy_eV": 3.98, "electron_affinity_eV": 1.66, "ionisation_energy_hse06_eV": 4.39, "electron_affinity_hse06_eV": 1.46, "gap_at_face_eV": 2.01, "filled_surface_states_above_valence_top_eV": 0.31, "tensile_surface_stress_averaged_over_directions_N_per_m": 1.0, "outer_atoms_move_out_from_slab_middle_A": {"N": -0.17}}, "structure": {"cell": {"a": 6.174, "b": 11.815, "c": 13.278, "beta": 91.49}, "sites": [["Ba", "8f", 0.2426, 0.1138, 0.4237], ["Ba", "8f", 0.2464, 0.1986, 0.8569], ["Nb", "8f", 0.2386, 0.498, 0.3338], ["N", "4e", 0, 0.0063, 0.25], ["N", "4e", 0, 0.567, 0.25], ["N", "8f", 0.1852, 0.3435, 0.3707], ["N", "8f", 0.223, 0.0895, 0.0495]], "relaxed_in": "r²SCAN", "starting_structure": "a calculated one from the Materials Project", "slab": {"atoms": 48, "thickness_A": 26.5, "surface_cell": {"a": 6.17, "b": 6.67, "gamma": 62.4}}}, "ground_state": {"method": "r²SCAN", "program": "dft", "energy_above_hull_meV_per_atom": 0, "magnetic_order": "none"}, "run_times": {"this_property": ["The learned potential PET-OMat, first guess at the structure, which DFT may not use (24 atoms): 9 s on 4 vCPUs (AMD EPYC).", "The learned potential PET-OMat, screening and relaxations of candidate slabs, 3 runs (at most 128 atoms): from 62 s (1 face) to 7.5 min (16 faces) on 16 vCPUs, summing to 11 min.", "r²SCAN relaxation in a fixed cell, 5 runs (cell with vacuum): from 20 s (24 atoms, 9 k-points, 6 steps) to 44 s (72 atoms, 6 k-points, 5 steps) on 16 vCPUs (AMD EPYC), summing to 2.7 min.", "r²SCAN single point, 6 runs: from 11 s (24 atoms, 16 k-points, cell with vacuum) to 44 s (72 atoms, 8 k-points, cell with vacuum) on 16 vCPUs (AMD EPYC), summing to 2.3 min.", "r²SCAN single point, 4 runs: from 15 s (24 atoms, 32 k-points) to 23 s (48 atoms, 2 k-points, cell with vacuum) on 4 vCPUs (AMD EPYC), summing to 74 s.", "r²SCAN single point with band energies, 2 runs (cell with vacuum): 62 s (48 atoms, 16 k-points, bands at 20 k-points) and 73 s (72 atoms, 8 k-points, bands at 17 k-points) on 16 vCPUs (AMD EPYC).", "r²SCAN single point with band energies (24 atoms, 24 k-points, bands at 1 k-point): 15 s on 4 vCPUs (AMD EPYC).", "HSE06 single point with band energies (24 atoms, 24 k-points, bands at 2 k-points): 23 s on 32 vCPUs (AMD EPYC).", "HSE06 single point, 2 runs (cell with vacuum): 3.9 min (24 atoms, 4 k-points) and 8.2 min (48 atoms, 2 k-points) on 16 vCPUs (AMD EPYC).", "Together these used 8.4 vCPU-hours.", "These runs were for 3 cuts of its faces together."]}}